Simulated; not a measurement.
{"formula": "BaTe2O6", "space_group": "Cmcm", "property": "spin–orbit splittings at the band edges", "method": {"name": "r²SCAN with spin–orbit coupling", "program": "dft", "known_error": "In our tests on 11 semiconductors with no atom heavier than tellurium, r²SCAN's split-off energies were typically 5% under the measured ones (in Carrier and Wei, arXiv:cond-mat/0403409), while its gaps are usually too narrow, and its spin splittings have had only one test against measurement (Sakano et al., arXiv:1205.3005)."}, "notes": ["The bands, and so the gap, were made self-consistent with spin–orbit coupling, with no atom moved.", "The crystal has an inversion, which with time reversal keeps every level twofold, so no band's spins are split.", "Coordinates of k are in the reciprocal axes of the conventional cell.", "The remaining notes are on the crystal's structure and ground state.", "The gap in r²SCAN is typically 20 to 30% too narrow, by our tests."], "values": {"r²SCAN_gap_without_the_coupling_eV": 2.51, "r²SCAN_gap_with_the_coupling_eV": 2.52, "valence_top_at": "zone-boundary point k = (0.5, 0.5, 0)", "conduction_bottom_at": "Γ", "valence_spin_splitting_meV": 0, "valence_spin_splitting_coefficient_α_eV_Å": 0, "conduction_spin_splitting_meV": 0, "conduction_spin_splitting_coefficient_α_eV_Å": 0}, "structure": {"cell": {"a": 5.597, "b": 12.872, "c": 7.363}, "sites": [["Ba", "4c", 0, 0.2796, 0.25], ["Te", "4a", 0, 0, 0], ["Te", "4c", 0, 0.5852, 0.25], ["O", "4c", 0, 0.7272, 0.25], ["O", "4c", 0, 0.953, 0.25], ["O", "16h", 0.2362, 0.1051, 0.0449]], "relaxed_in": "r²SCAN", "starting_structure": "a calculated one from the Materials Project"}, "ground_state": {"method": "r²SCAN", "program": "dft", "energy_above_hull_meV_per_atom": 0, "magnetic_order": "none"}, "notes_on_the_results": {"notes": ["Without the coupling, neither edge is a threefold level that lies clear of the other bands, so no split-off energy is given."]}, "run_times": {"this_property": ["r²SCAN+SOC single point with band energies (18 atoms, 45 k-points, with a search for the band edges): 3.4 min on 16 vCPUs (AMD EPYC)."]}}